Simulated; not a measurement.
{"formula": "Ba4Bi2O9", "space_group": "P-1", "property": "dielectric response", "method": {"name": "r²SCAN perturbation theory, at 0 K", "program": "dft", "known_error": "In our tests of r²SCAN on salts of Pb or Bi, without spin–orbit coupling, the static permittivity was typically 17% from the measured one and up to 68% (12 crystals), and no electronic permittivity under 10 was compared with a measurement."}, "notes": ["The indices and the reflectance, at normal incidence, hold well below the gap and above the vibrations, and the polarisability is by Clausius and Mossotti's relation. A single permittivity is a mean over directions, and the single index and the reflectance follow from the mean electronic permittivity. The principal indices are listed lowest first, and the birefringence is their spread.", "Tensors have x along a and y in the plane of a and b, and a Born tensor is that of the atom at its site's listed position, with a row for each direction of the field. An element's sites are numbered in the structure's order.", "The listed frequencies are harmonic, at Γ and transverse, with each degenerate set given once. Stability away from Γ wasn't calculated.", "The remaining notes are on the crystal's structure and ground state.", "The gap in r²SCAN is typically 20 to 30% too narrow, by our tests."], "caution": "Some of these results are doubtful; see the notes after them.", "values": {"static_permittivity": 21.7, "electronic_permittivity": 4.64, "ionic_permittivity": 17.1, "refractive_index": 2.15, "principal_refractive_indices": [2.128, 2.158, 2.176], "birefringence": 0.048, "reflectance_below_the_gap": 0.134, "electronic_polarisability_Å3_per_formula_unit": 34.4, "static_permittivity_tensor": [[22.0, -0.1, -1.3], [-0.1, 23.6, 1.6], [-1.3, 1.6, 19.6]], "electronic_permittivity_tensor": [[4.65, -0.01, -0.02], [-0.01, 4.72, -0.05], [-0.02, -0.05, 4.55]], "born_charges_e": [{"site": "Ba1", "mean": 2.67, "tensor": [[2.6, -0.11, 0.07], [0.07, 2.82, -0.04], [-0.05, 0, 2.58]]}, {"site": "Ba2", "mean": 2.68, "tensor": [[2.57, -0.05, -0.1], [0.05, 2.76, -0.15], [-0.14, -0.27, 2.7]]}, {"site": "Ba3", "mean": 3.15, "tensor": [[2.82, 0.18, -0.21], [-0.24, 3.13, -0.16], [0.19, 0.04, 3.51]]}, {"site": "Ba4", "mean": 2.62, "tensor": [[2.97, 0.1, 0.03], [-0.03, 2.63, -0.07], [-0.05, -0.06, 2.26]]}, {"site": "Bi1", "mean": 4.81, "tensor": [[4.91, 0.45, -0.46], [-0.51, 5.0, -0.08], [0.16, 0.08, 4.53]]}, {"site": "Bi2", "mean": 4.69, "tensor": [[3.94, -0.22, 0.2], [0.49, 6.39, 0.1], [-0.07, -0.04, 3.73]]}, {"site": "Bi3", "mean": 4.64, "tensor": [[5.55, -0.42, 0.24], [0.07, 3.51, -0.02], [-0.17, -0.26, 4.87]]}, {"site": "O1", "mean": -2.42, "tensor": [[-1.74, 0.1, 0], [0.1, -3.95, 0.04], [-0.02, 0.03, -1.58]]}, {"site": "O2", "mean": -2.32, "tensor": [[-2.3, 0.14, -0.56], [0.07, -1.66, 0.27], [-0.58, 0.32, -2.99]]}, {"site": "O3", "mean": -2.3, "tensor": [[-2.76, -0.04, 0.97], [0.05, -1.66, 0.07], [0.86, 0.16, -2.49]]}, {"site": "O4", "mean": -2.24, "tensor": [[-2.52, 0.1, 0.4], [0.05, -2.23, -0.03], [0.46, -0.04, -1.97]]}, {"site": "O5", "mean": -2.28, "tensor": [[-2.03, 0.01, -0.53], [-0.07, -2.38, 0.13], [-0.48, 0.13, -2.44]]}, {"site": "O6", "mean": -2.19, "tensor": [[-2.13, -0.15, -0.06], [-0.19, -2.64, -0.11], [0.03, -0.04, -1.79]]}, {"site": "O7", "mean": -2.25, "tensor": [[-2.81, -0.13, -0.72], [0.03, -1.63, 0.09], [-0.8, 0, -2.3]]}, {"site": "O8", "mean": -2.31, "tensor": [[-2.62, 0.18, 0.52], [0.14, -1.72, -0.01], [0.62, 0.06, -2.6]]}, {"site": "O9", "mean": -2.2, "tensor": [[-2.04, -0.01, 0.08], [-0.1, -2.68, -0.01], [0.08, -0.11, -1.88]]}], "infrared_active_frequencies_cm-1": [54, 59, 65, 67, 74, 83, 88, 92, 98, 102, 107, 111, 121, 128, 132, 134, 142, 152, 153, 179, 183, 194, 198, 211, 221, 233, 238, 244, 256, 270, 279, 291, 295, 299, 348, 367, 439, 456, 477, 528, 553, 556, 598, 623, 629], "permittivity_that_each_adds": [0.24, 0.23, 0.19, 0.75, 0.63, 0.4, 0.9, 0.65, 0.49, 0.58, 0.08, 1.43, 0.26, 0.63, 0.72, 0.76, 0.73, 0.23, 0.22, 0.26, 0.1, 0.97, 0.01, 0.45, 1.02, 0.81, 1.15, 0.48, 0.39, 0.01, 0.08, 0.06, 0.17, 0.05, 0.02, 0.01, 0.1, 0.09, 0.1, 0.19, 0.17, 0.05, 0.14, 0.0, 0.02], "other_optical_frequencies_cm-1": [36, 49, 53, 58, 74, 79, 80, 82, 89, 90, 100, 106, 117, 117, 132, 138, 145, 149, 167, 184, 186, 202, 223, 238, 245, 258, 279, 286, 310, 324, 335, 350, 371, 421, 433, 496, 550, 553, 560, 597, 606, 636], "highest_polar_longitudinal_frequency_cm-1": 642}, "structure": {"cell": {"a": 6.242, "b": 8.797, "c": 11.012, "alpha": 113.94, "beta": 105.86, "gamma": 90.93}, "sites": [["Ba", "2i", 0.151, 0.3879, 0.3097], ["Ba", "2i", 0.1507, 0.9104, 0.3111], ["Ba", "2i", 0.3263, 0.3265, 0.6594], ["Ba", "2i", 0.4948, 0.7435, 0.9952], ["Bi", "1a", 0, 0, 0], ["Bi", "1c", 0, 0.5, 0], ["Bi", "2i", 0.3484, 0.8445, 0.6771], ["O", "2i", 0.0547, 0.7604, 1.0048], ["O", "2i", 0.0675, 0.8115, 0.5141], ["O", "2i", 0.1261, 0.9347, 0.8263], ["O", "2i", 0.2238, 0.425, 0.8883], ["O", "2i", 0.2553, 0.5732, 0.1871], ["O", "2i", 0.2858, 0.6229, 0.687], ["O", "2i", 0.3267, 0.112, 0.1364], ["O", "2i", 0.4318, 0.2324, 0.4375], ["O", "2i", 0.4349, 0.0906, 0.7291]], "relaxed_in": "r²SCAN", "starting_structure": "a guess, made by putting other elements into another crystal's structure, and relaxing or resizing it with learned potentials"}, "ground_state": {"method": "r²SCAN", "program": "dft", "energy_above_hull_meV_per_atom": 0, "magnetic_order": "none"}, "notes_on_the_results": {"notes": ["The k-mesh may be coarse for the vibrations. It wasn't refined further, since a small error in their forces would change the static permittivity by under 4%.", "The least direct gap is only 1.36 eV in r²SCAN, whose gaps are usually too narrow, and spin–orbit coupling is left out, so the electronic permittivity and the figures that follow from it may be far off.", "Of the 17.1 that the ions add to the mean permittivity, 1.43 comes from the vibration at 111 cm⁻¹ (kinetic energy 55% Ba, 26% Bi and 19% O). The lowest vibration that adds 0.1 or more is at 54 cm⁻¹ (60% Ba, 21% O and 19% Bi), and adds 0.24. The polar vibrations' mean frequency, weighted by what each adds and taken over inverse squares, is 116 cm⁻¹.", "The lowest optical vibration's kinetic energy is 64% Ba and 29% O, and the highest one's 99% O.", "The structure's symmetry forbids piezoelectricity."]}, "run_times": {"this_property": ["r²SCAN DFPT Γ-point phonons, permittivity and Born charges with their ground state (30 atoms, 48 k-points, further k-points of its own for the field's response): 4.4 min on 16 vCPUs (AMD EPYC)."]}}